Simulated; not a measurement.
{"material": "CuAl on BAs(001)", "family": "metallic compounds on III–V and II–VI semiconductors", "design": {"semiconductor": "BAs", "face": "(001)", "contact": "CuAl"}, "name": "CuAl on BAs(001)", "semiconductor": "BAs", "semiconductor_face": "(001)", "contact": "CuAl", "contact_structure": "relaxed from COD 9017528", "contact_space_group": "C2/m", "spin": "none, so any magnetic order is left out", "terminating_element": null, "segregated_element": null, "method": "Periodic cells of alternating semiconductor and contact, each with two interfaces and its own orientation of the contact, which takes the strain. The learned potential PET-MAD chose each cell's endings and arrangement. Our DFT code then relaxed all but the semiconductor's middle in r²SCAN (PAW, 480 eV). A barrier joins r²SCAN's Fermi level to the bulk's HSE06 band edges through the electrostatic potential in that middle, with spin–orbit coupling in the valence edge. It and the interface energy are means of the cell's two interfaces. The interface energy is against the bulk semiconductor and the strained contact, whose strain energy is the learned potential's, at the chemical potentials given, which are in the middle of any range that is left free, and against the pure element for any added atoms. That with no reservoir has each cell at the potentials that favour it least, of those that the two crystals allow. A relaxation has settled once its forces are under 0.12 eV/Å and the next step promises under 0.03 eV, or once they are under 0.35 eV/Å and two steps have gained under 0.03 eV.", "check_against_measurements": {"summary": "This method failed its comparison with measurements on such contacts. Against 47 published barriers of cleanly laid contacts on III–V crystals, nearly all pure metals and two on an antimony-covered face, it was 0.30 eV off (root mean square), and 0.19 eV too low on average. The difference between two contacts on one crystal was 0.22 eV off, which is worse than the 0.17 eV of predicting none, though the difference between two semiconductors under one metal did beat that. These compounds, the ordered alloys and interface energies are unchecked. So these values are this method's, and aren't known to be a real contact's.", "properties": {}}, "notes": ["with one cell, the barrier is that of the arrangement found, and another search could give a different one", "arsenic's chemical potential is against its layers as r²SCAN relaxed them, which lie much further apart than in grey arsenic", "every interface is clean and at 0 K; the search lets the outer 3 to 4 Å of each crystal mix, which for a reactive metal can take up most or all of the contact, as that may be only 11 Å thick", "the search is short and can miss the lowest arrangement, and the barriers have no image lowering or band bending", "the k-mesh is shifted to leave out the zone's centre, so states at a band's very edge aren't sampled; a negative barrier means that the Fermi level lies in the band, and its size is rough", "VASP supplied the band edges' small steps from the k-mesh to the true extrema, and the spin–orbit shift"], "caution": "Some of these results are doubtful; see the notes after them.", "electron_barrier_eV": 1.18, "hole_barrier_eV": 0.58, "hse06_band_gap_eV": 1.76, "interface_energy_J_per_m2": 1.21, "interface_energy_with_no_reservoir_J_per_m2": 1.47, "values_are": "means over the cells", "cells_without_a_result": 0, "barrier_standard_error_eV": 0.14, "barrier_standard_error_is": "from the 0.14 eV by which such a contact's cells usually scatter", "chemical_potentials_against_the_elements_eV": {"B": -0.1, "As": -0.1, "Cu": -0.24, "Al": -0.24}, "cells": [{"contact_face": "(110)", "contact_strains_percent": [-1.2, -4.5], "area_angstrom2": 68.7, "formula": "Al36As62B54Cu30", "electron_barrier_eV": 1.18, "hole_barrier_eV": 0.58, "interface_energy_J_per_m2": 1.21, "rough_electron_barriers_at_the_semiconductors_upper_and_lower_faces_from_the_field_in_its_middle_eV": [1.04, 1.32], "k_mesh": [4, 4, 1], "largest_force_eV_per_angstrom": 0.039, "relaxation_settled": true, "thickest_mixed_layer_angstrom": 0.0, "contact_atoms": 66, "contact_atoms_over_3.6_angstrom_from_the_semiconductors": 49, "structure_from_the_learned_potential": {"lattice_angstrom": [[6.769, 0.0, 0.0], [0.0, 10.154, 0.0], [-1.235, 4.031, 37.817]], "species": ["Al", "Al", "Cu", "Cu", "Cu", "Cu", "Al", "Cu", "Al", "Cu", "Cu", "Cu", "Al", "Al", "Al", "Al", "Al", "Al", "As", "As", "As", "As", "As", "As", "As", "B", "B", "B", "B", "B", "B", "As", "As", "As", "As", "As", "As", "B", "B", "B", "B", "B", "B", "As", "As", "As", "As", "As", "As", "B", "B", "B", "B", "B", "B", "As", "As", "As", "As", "As", "As", "B", "B", "B", "B", "B", "B", "As", "As", "As", "As", "As", "As", "B", "B", "B", "B", "B", "B", "As", "As", "As", "As", "As", "As", "B", "B", "B", "B", "B", "B", "As", "As", "As", "As", "As", "As", "B", "B", "B", "B", "B", "B", "As", "As", "As", "As", "As", "As", "B", "B", "B", "B", "B", "B", "As", "As", "As", "As", "As", "As", "B", "B", "B", "B", "B", "B", "As", "As", "As", "As", "As", "As", "As", "Al", "Al", "Al", "Al", "Al", "Al", "Cu", "Cu", "Al", "Cu", "Al", "Cu", "Cu", "Cu", "Cu", "Cu", "Al", "Al", "Cu", "Cu", "Al", "Al", "Al", "Al", "Al", "Al", "Cu", "Cu", "Al", "Al", "Cu", "Cu", "Cu", "Cu", "Cu", "Cu", "Al", "Al", "Cu", "Cu", "Al", "Al", "Al", "Al", "Al", "Al", "Cu", "Cu"], "cartesian_positions_angstrom": [[2.318, 3.823, -14.099], [5.615, 9.007, -13.868], [3.218, 8.581, -13.773], [6.685, 3.422, -13.609], [0.918, 7.674, -13.227], [4.304, 2.608, -13.136], [2.996, 6.212, -13.134], [5.44, 6.73, -12.821], [6.313, 1.126, -12.741], [1.919, 1.773, -12.722], [0.903, 5.268, -12.382], [4.055, 0.307, -12.349], [1.714, 9.615, -11.925], [5.232, 4.504, -11.846], [4.058, 8.222, -11.311], [0.594, 3.064, -10.922], [3.289, 2.804, -10.832], [6.686, 7.087, -10.724], [2.366, 6.416, -10.738], [6.666, 5.029, -9.101], [3.27, 4.793, -9.074], [0.029, 1.368, -8.959], [0.046, 8.922, -8.958], [3.473, 8.967, -8.93], [3.44, 1.314, -8.857], [5.012, 5.052, -7.881], [1.604, 5.017, -7.856], [1.73, 8.572, -7.786], [1.702, 1.601, -7.723], [5.129, 8.601, -7.739], [5.124, 1.622, -7.716], [1.691, 6.772, -6.695], [5.066, 6.786, -6.686], [5.057, 3.383, -6.62], [1.656, 3.362, -6.61], [1.717, 10.147, -6.459], [5.122, 0.017, -6.439], [3.408, 0.005, -5.307], [3.366, 3.382, -5.412], [3.379, 6.776, -5.45], [0.03, -0.003, -5.292], [-0.02, 3.383, -5.398], [-0.003, 6.773, -5.456], [3.383, 1.712, -4.171], [3.383, 5.085, -4.216], [3.386, 8.442, -4.184], [0.001, 1.71, -4.166], [0.0, 5.087, -4.214], [0.003, 8.436, -4.18], [5.077, 8.461, -2.992], [5.077, 1.692, -2.992], [5.077, 5.077, -2.992], [1.692, 8.461, -2.992], [1.692, 1.692, -2.992], [1.692, 5.077, -2.992], [5.077, 0.0, -1.795], [5.077, 3.384, -1.795], [5.077, 6.769, -1.795], [1.692, 0.0, -1.795], [1.692, 3.384, -1.795], [1.692, 6.769, -1.795], [0.0, 6.769, -0.598], [0.0, 0.0, -0.598], [0.0, 3.384, -0.598], [3.384, 6.769, -0.598], [3.384, 0.0, -0.598], [3.384, 3.384, -0.598], [0.0, 8.461, 0.598], [0.0, 1.692, 0.598], [0.0, 5.077, 0.598], [3.384, 8.461, 0.598], [3.384, 1.692, 0.598], [3.384, 5.077, 0.598], [1.692, 5.077, 1.795], [1.692, 8.461, 1.795], [1.692, 1.692, 1.795], [5.077, 5.077, 1.795], [5.077, 8.461, 1.795], [5.077, 1.692, 1.795], [1.692, 6.769, 2.992], [1.692, 0.0, 2.992], [1.692, 3.384, 2.992], [5.077, 6.769, 2.992], [5.077, 0.0, 2.992], [5.077, 3.384, 2.992], [3.383, 3.382, 4.18], [3.384, 6.768, 4.187], [3.384, -0.0, 4.186], [-0.0, 3.381, 4.188], [-0.001, 6.766, 4.192], [-0.0, 0.0, 4.194], [3.383, 5.07, 5.375], [3.383, 8.462, 5.382], [3.384, 1.696, 5.375], [0.0, 5.07, 5.385], [-0.001, 8.46, 5.391], [0.001, 1.695, 5.393], [5.069, 5.067, 6.571], [5.063, 1.7, 6.577], [1.697, 5.065, 6.576], [1.705, 1.695, 6.583], [5.069, 8.462, 6.583], [1.697, 8.457, 6.585], [5.065, 6.752, 7.761], [1.702, 6.751, 7.768], [5.059, 0.016, 7.77], [1.702, 0.004, 7.776], [5.065, 3.387, 7.784], [1.707, 3.383, 7.789], [6.763, 6.745, 8.93], [6.76, 0.034, 8.935], [6.768, 3.377, 8.952], [3.388, 6.74, 8.981], [3.383, 10.149, 9.004], [3.39, 3.398, 9.022], [6.751, 8.478, 10.048], [0.007, 5.053, 10.134], [3.391, 8.411, 10.171], [6.76, 1.708, 10.18], [3.374, 1.697, 10.204], [3.401, 5.1, 10.263], [1.636, 8.45, 11.258], [5.119, 8.418, 11.328], [1.642, 5.09, 11.403], [5.058, 1.691, 11.404], [1.686, 1.757, 11.418], [5.161, 5.057, 11.432], [1.535, 10.125, 12.435], [1.298, 6.839, 12.49], [5.168, 10.088, 12.506], [5.553, 6.774, 12.568], [5.101, 3.353, 12.628], [1.641, 3.448, 12.677], [3.295, 9.815, 14.063], [-0.004, 9.7, 14.294], [3.436, 3.837, 14.395], [6.674, 3.086, 14.572], [2.163, 7.564, 14.77], [5.4, 6.805, 15.13], [2.231, 1.674, 15.452], [3.28, 5.839, 15.89], [6.649, 1.062, 15.994], [1.016, 5.077, 16.204], [5.425, 4.539, 16.284], [4.54, 10.131, 16.473], [2.027, 9.557, 16.511], [6.523, 8.626, 16.484], [3.082, 3.587, 16.79], [4.169, 7.789, 17.177], [0.8, 2.792, 17.354], [5.154, 2.366, 17.535], [1.789, 7.306, 17.547], [2.923, 1.4, 17.863], [6.283, 6.512, 17.732], [0.478, 0.341, 18.274], [3.939, 5.395, 18.282], [3.081, 9.422, 18.782], [6.508, 4.436, 18.76], [5.662, 8.423, 19.129], [2.301, 3.369, 19.226], [3.249, 7.324, 19.729], [6.612, 2.297, 19.748], [1.027, 6.49, 20.083], [4.412, 1.385, 20.04], [5.393, 6.072, 20.254], [2.003, 0.999, 20.243], [3.101, 5.126, 20.707], [6.488, 0.029, 20.647], [0.786, 4.197, 21.099], [4.225, 9.221, 21.095], [5.153, 3.744, 21.302], [1.813, 8.861, 21.282], [2.928, 2.914, 21.656], [6.368, 7.954, 21.591], [0.54, 1.778, 22.148], [3.924, 6.868, 22.206], [3.236, 0.811, 22.541], [6.429, 5.85, 22.604], [5.747, 9.842, 23.09], [2.215, 4.873, 23.099], [3.333, 8.817, 23.506], [6.603, 3.729, 23.478]]}, "structure_relaxed_in_r2scan": {"lattice_angstrom": [[6.769, 0.0, 0.0], [0.0, 10.154, 0.0], [-1.252, 3.987, 37.913]], "species": ["Al", "Al", "Cu", "Cu", "Cu", "Cu", "Al", "Cu", "Al", "Cu", "Cu", "Cu", "Al", "Al", "Al", "Al", "Al", "Al", "As", "As", "As", "As", "As", "As", "As", "B", "B", "B", "B", "B", "B", "As", "As", "As", "As", "As", "As", "B", "B", "B", "B", "B", "B", "As", "As", "As", "As", "As", "As", "B", "B", "B", "B", "B", "B", "As", "As", "As", "As", "As", "As", "B", "B", "B", "B", "B", "B", "As", "As", "As", "As", "As", "As", "B", "B", "B", "B", "B", "B", "As", "As", "As", "As", "As", "As", "B", "B", "B", "B", "B", "B", "As", "As", "As", "As", "As", "As", "B", "B", "B", "B", "B", "B", "As", "As", "As", "As", "As", "As", "B", "B", "B", "B", "B", "B", "As", "As", "As", "As", "As", "As", "B", "B", "B", "B", "B", "B", "As", "As", "As", "As", "As", "As", "As", "Al", "Al", "Al", "Al", "Al", "Al", "Cu", "Cu", "Al", "Cu", "Al", "Cu", "Cu", "Cu", "Cu", "Cu", "Al", "Al", "Cu", "Cu", "Al", "Al", "Al", "Al", "Al", "Al", "Cu", "Cu", "Al", "Al", "Cu", "Cu", "Cu", "Cu", "Cu", "Cu", "Al", "Al", "Cu", "Cu", "Al", "Al", "Al", "Al", "Al", "Al", "Cu", "Cu"], "cartesian_positions_angstrom": [[2.286, 3.893, -14.149], [5.602, 9.053, -13.956], [3.199, 8.597, -13.895], [6.668, 3.422, -13.62], [0.908, 7.688, -13.399], [4.288, 2.635, -13.215], [3.007, 6.261, -13.141], [5.441, 6.797, -12.865], [6.317, 1.119, -12.753], [1.932, 1.811, -12.768], [0.864, 5.339, -12.457], [4.025, 0.328, -12.455], [1.708, 9.608, -12.042], [5.208, 4.557, -11.902], [4.03, 8.287, -11.347], [0.608, 3.137, -10.932], [3.309, 2.813, -10.869], [6.696, 7.061, -10.753], [2.356, 6.441, -10.755], [6.689, 5.04, -9.08], [3.281, 4.794, -9.072], [0.026, 1.393, -8.979], [0.012, 8.867, -8.957], [3.485, 8.936, -8.928], [3.433, 1.325, -8.873], [5.017, 5.045, -7.879], [1.623, 5.022, -7.838], [1.724, 8.551, -7.81], [1.696, 1.606, -7.743], [5.123, 8.579, -7.727], [5.124, 1.623, -7.734], [1.696, 6.773, -6.681], [5.065, 6.779, -6.668], [5.058, 3.373, -6.623], [1.661, 3.355, -6.608], [1.708, 10.143, -6.485], [5.119, 0.016, -6.452], [3.401, 0.002, -5.32], [3.369, 3.372, -5.41], [3.38, 6.774, -5.438], [0.026, -0.003, -5.3], [-0.018, 3.375, -5.4], [-0.001, 6.77, -5.449], [3.382, 1.704, -4.174], [3.382, 5.078, -4.217], [3.386, 8.443, -4.185], [0.001, 1.705, -4.168], [0.001, 5.08, -4.216], [0.003, 8.437, -4.182], [5.077, 8.461, -2.992], [5.077, 1.692, -2.992], [5.077, 5.077, -2.992], [1.692, 8.461, -2.992], [1.692, 1.692, -2.992], [1.692, 5.077, -2.992], [5.077, 0.0, -1.795], [5.077, 3.384, -1.795], [5.077, 6.769, -1.795], [1.692, 0.0, -1.795], [1.692, 3.384, -1.795], [1.692, 6.769, -1.795], [0.0, 6.769, -0.598], [0.0, 0.0, -0.598], [0.0, 3.384, -0.598], [3.384, 6.769, -0.598], [3.384, 0.0, -0.598], [3.384, 3.384, -0.598], [0.0, 8.461, 0.598], [0.0, 1.692, 0.598], [0.0, 5.077, 0.598], [3.384, 8.461, 0.598], [3.384, 1.692, 0.598], [3.384, 5.077, 0.598], [1.692, 5.077, 1.795], [1.692, 8.461, 1.795], [1.692, 1.692, 1.795], [5.077, 5.077, 1.795], [5.077, 8.461, 1.795], [5.077, 1.692, 1.795], [1.692, 6.769, 2.992], [1.692, 0.0, 2.992], [1.692, 3.384, 2.992], [5.077, 6.769, 2.992], [5.077, 0.0, 2.992], [5.077, 3.384, 2.992], [3.384, 3.385, 4.183], [3.384, 6.769, 4.19], [3.384, 0.001, 4.188], [0.0, 3.382, 4.19], [-0.001, 6.768, 4.193], [0.0, 0.002, 4.197], [3.383, 5.072, 5.38], [3.383, 8.463, 5.387], [3.383, 1.697, 5.378], [-0.001, 5.071, 5.386], [-0.002, 8.46, 5.395], [0.0, 1.697, 5.397], [5.072, 5.068, 6.578], [5.061, 1.704, 6.583], [1.694, 5.067, 6.58], [1.707, 1.698, 6.588], [5.069, 8.464, 6.593], [1.696, 8.46, 6.59], [5.068, 6.751, 7.771], [1.7, 6.751, 7.774], [5.059, 0.022, 7.779], [1.7, 0.008, 7.782], [5.066, 3.39, 7.794], [1.705, 3.386, 7.794], [6.766, 6.749, 8.945], [6.76, 0.045, 8.948], [6.77, 3.378, 8.967], [3.386, 6.734, 8.986], [3.379, 10.155, 9.007], [3.386, 3.404, 9.029], [6.753, 8.485, 10.061], [0.016, 5.052, 10.152], [3.388, 8.413, 10.162], [6.759, 1.716, 10.206], [3.366, 1.708, 10.213], [3.398, 5.092, 10.279], [1.647, 8.461, 11.256], [5.11, 8.425, 11.323], [1.643, 5.077, 11.438], [5.044, 1.705, 11.408], [1.688, 1.769, 11.445], [5.169, 5.047, 11.433], [1.562, 10.128, 12.448], [1.298, 6.848, 12.482], [5.12, 10.1, 12.496], [5.545, 6.776, 12.546], [5.097, 3.358, 12.655], [1.645, 3.435, 12.757], [3.289, 9.816, 14.1], [-0.03, 9.766, 14.239], [3.467, 3.929, 14.356], [6.661, 3.061, 14.532], [1.951, 7.563, 14.84], [5.402, 6.788, 15.094], [2.295, 1.696, 15.417], [3.278, 5.881, 15.865], [6.718, 1.054, 15.996], [1.016, 5.114, 16.159], [5.416, 4.56, 16.266], [4.624, 10.104, 16.496], [2.055, 9.571, 16.522], [6.607, 8.561, 16.35], [3.114, 3.609, 16.77], [4.222, 7.79, 17.165], [0.831, 2.847, 17.28], [5.168, 2.377, 17.499], [1.835, 7.305, 17.586], [2.953, 1.406, 17.839], [6.324, 6.518, 17.722], [0.498, 0.307, 18.262], [3.955, 5.416, 18.281], [3.094, 9.417, 18.772], [6.499, 4.439, 18.74], [5.644, 8.396, 19.141], [2.288, 3.356, 19.215], [3.258, 7.33, 19.759], [6.624, 2.294, 19.704], [1.023, 6.509, 20.086], [4.412, 1.405, 20.066], [5.382, 6.048, 20.263], [1.992, 0.973, 20.218], [3.094, 5.125, 20.706], [6.493, 0.008, 20.617], [0.788, 4.222, 21.087], [4.226, 9.239, 21.117], [5.154, 3.739, 21.316], [1.821, 8.84, 21.326], [2.925, 2.906, 21.644], [6.352, 7.948, 21.6], [0.533, 1.775, 22.108], [3.933, 6.86, 22.227], [3.206, 0.804, 22.565], [6.423, 5.852, 22.65], [5.714, 9.808, 23.098], [2.179, 4.852, 23.106], [3.302, 8.806, 23.544], [6.579, 3.706, 23.454]]}}], "notes_on_the_results": {"notes": ["in cell 1 the two interfaces together are rich in the semiconductor's anions, as the search could choose among a face's endings and add atoms; a real contact with fewer to draw on could have another barrier", "the search could add or remove atoms at the chemical potentials given, as if from a reservoir, and the interface energy includes what that gained; had the two crystals been their only source, with pure elements left over, the same cells would give 1.47 J/m², or less if those elements reacted in turn"]}, "run_times": ["structure search with the learned potential PET-MAD (182 atoms): 1,865 s on 16 vCPUs (AMD EPYC).", "r²SCAN relaxation in our DFT code (182 atoms): 226 s on 16 vCPUs (AMD EPYC).", "r²SCAN single point in our DFT code (182 atoms): 2,994 s on 16 vCPUs (AMD EPYC)."]}